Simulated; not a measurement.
{"material": "amorphous Si₅₀Al₄₀Ge₁₀ oxide", "nominal_atomic_percent": {"Al": 14.29, "Ge": 3.57, "O": 64.29, "Si": 17.86}, "how_its_cells_were_made": "The learned potential PET-MAD-S 1.6 cooled 6 melts of about 98 atoms (starting temperature 4000 to 4300 K) at 88 to 96 K/ps, with its pressure corrected to DFT's, to 45% of their starting temperature, and then to 300 K in a few ps. VASP, in r²SCAN+rVV10 without spin, then relaxed each glass's atoms and volume at 0 K. Springs kept the hot anions from pairing. So fast a quench leaves more disorder than a real glass has, and the composition may really crystallise or unmix.", "cell": "Number 6 of 6. One cell's values scatter about the glass's.", "atoms_in_the_cell": {"Al": 14, "Ge": 3, "O": 63, "Si": 18}, "structure": {"method": "A learned potential's quench, last relaxed in r²SCAN+rVV10 by our DFT code.", "cubic_cell_side_angstrom": 10.641, "positions_angstrom": {"Al": [[1.83, 0.82, 9.52], [3.56, 1.18, 0.98], [7.89, 6.59, 3.26], [2.25, 0.98, 6.86], [1.58, 5.3, 4.41], [8.81, 2.4, 1.48], [9.62, 10.3, 10.57], [3.12, 9.23, 9.08], [0.0, 0.73, 4.64], [8.76, 8.2, 5.44], [3.69, 3.39, 5.67], [4.77, 4.8, 8.36], [6.5, 7.11, 6.53], [1.4, 9.16, 0.57]], "Ge": [[8.56, 4.95, 0.7], [4.96, 6.85, 2.3], [3.29, 7.0, 6.74]], "O": [[3.24, 1.76, 5.75], [2.52, 5.82, 5.81], [9.25, 7.79, 3.55], [9.63, 1.22, 0.59], [2.39, 5.05, 10.54], [1.71, 6.41, 3.09], [2.89, 0.1, 8.23], [1.15, 10.56, 5.94], [7.3, 4.92, 3.38], [5.62, 2.71, 3.12], [7.99, 1.67, 2.79], [2.91, 10.34, 0.07], [10.37, 10.1, 3.53], [5.53, 4.09, 5.2], [4.8, 5.19, 2.8], [0.64, 10.2, 9.88], [2.96, 1.47, 2.57], [0.82, 6.05, 8.75], [10.61, 3.73, 7.08], [5.8, 9.33, 0.78], [9.4, 5.95, 7.16], [7.47, 0.46, 7.32], [7.65, 8.18, 7.32], [3.87, 3.89, 7.28], [4.7, 8.62, 9.11], [5.88, 10.64, 2.97], [1.57, 3.55, 1.82], [8.22, 4.17, 5.79], [6.73, 1.68, 9.58], [2.02, 8.41, 4.78], [0.72, 2.08, 3.9], [6.44, 7.8, 2.8], [9.06, 2.24, 8.53], [3.96, 7.79, 3.3], [7.37, 3.46, 0.67], [8.18, 6.42, 1.47], [2.18, 7.88, 10.06], [8.13, 9.62, 2.04], [10.55, 5.09, 4.86], [9.33, 1.19, 5.64], [2.46, 2.19, 10.49], [6.72, 1.37, 5.04], [7.91, 9.67, 5.08], [3.49, 6.22, 8.46], [2.23, 8.38, 7.29], [5.05, 1.95, 0.72], [9.65, 3.94, 1.55], [6.23, 5.45, 7.29], [1.97, 8.9, 2.15], [1.07, 1.69, 8.1], [8.99, 5.19, 9.64], [5.37, 4.11, 9.79], [10.34, 8.36, 6.17], [7.55, 6.9, 5.12], [9.53, 7.71, 9.1], [4.85, 6.93, 0.56], [6.96, 7.58, 9.73], [8.32, 9.86, 9.52], [4.84, 7.55, 6.3], [10.27, 8.99, 1.11], [0.42, 3.48, 9.79], [2.64, 3.8, 4.18], [6.68, 2.93, 7.42]], "Si": [[2.19, 6.3, 9.54], [2.33, 7.87, 3.28], [1.17, 8.91, 6.03], [9.57, 9.1, 2.61], [6.74, 4.13, 6.39], [6.56, 9.39, 2.2], [5.9, 4.24, 3.53], [2.0, 2.62, 3.12], [6.04, 2.83, 10.5], [1.65, 3.6, 0.22], [9.72, 4.72, 6.15], [8.09, 8.42, 8.88], [10.55, 2.81, 8.39], [6.56, 1.42, 3.44], [7.54, 1.78, 8.21], [7.9, 0.48, 5.74], [9.85, 6.19, 8.7], [5.58, 8.13, 10.34]]}}, "density": {"method": "The volume that VASP's r²SCAN+rVV10 gave after the learned potential's quench.", "known_error": "It was 4% from the measured density (root mean square) in 45 oxide glasses and dense films.", "g_per_cm3": 2.91}, "thermal_conductivity": {"method": "Calculated by the harmonic theory of Allen and Feldman, in r²SCAN+rVV10 without spin, by our plane-wave PAW DFT code. That relaxed the cell's atoms again at its volume, to 0.003 eV/Å, and found its force constants by perturbation theory, at 500 eV and Γ. They were interpolated to 4×4×4 wavevectors, with the long-ranged forces of the Born charges. A mode's diffusivity sums its couplings to the others by the heat flux, and we gave that sum's delta function a Gaussian's standard deviation of 1.5 meV, which is four spacings of the lower half of the modes. The modes have Bose–Einstein statistics, and the structure is frozen at every temperature. Anharmonicity, the long free paths of sound waves, any electrons' heat and a film's interfaces are left out.", "known_error": "It usually reads low, and it failed its check on films. For about 55 bulk oxide glasses at room temperature, it gave a median 0.8 of the measured value, and 0.65 to 1.1 for eight in ten. About a quarter of those were measured as diffusivities, which we multiplied by our own heat capacities. For 19 oxide and nitride films the median was 0.8 too, but that range was 0.5 to 1.6, and it predicted the changes between one laboratory's films no better than assuming none. In–Zn and In–Ga–Zn oxides read 0.45 to 0.75, and no oxide of Hf or Zr could be checked. Other temperatures are nearly unchecked, and the cold values can be much lower still, as Si₃N₄'s was at 100 K.", "at_300_k_w_per_m_k": 0.942, "along_x_y_and_z_at_300_k_w_per_m_k": [0.87, 0.944, 1.01], "by_temperature_w_per_m_k": {"100 K": 0.443, "150 K": 0.632, "200 K": 0.768, "250 K": 0.867, "300 K": 0.942, "400 K": 1.04, "500 K": 1.11, "600 K": 1.15}}, "dielectric_response": {"method": "Perturbation theory in r²SCAN+rVV10 by our DFT code, on a shifted 2×2×2 mesh, with the ions' part from the harmonic modes at Γ. One soft mode can dominate that part in a cell.", "known_error": "These weren't themselves checked against measurements. In 356 oxide cells both constants were a median 2% above those of a method in VASP, whose static constant erred by about 25% against measured oxides. That one was 1.6 to 1.8 times too high for five of nine films with much La or Zr, and only 0.4 to 0.6 of the four highest measured constants, those of Nb₂O₅, SrTa₂O₆, LaLuO₃ and a bismuth borate.", "electronic_dielectric_constant": 2.56, "static_dielectric_constant": 6.81, "mean_born_charges_e": {"Al": 2.77, "Ge": 3.16, "O": -1.7, "Si": 3.26}}, "run_times": ["r²SCAN+rVV10 relaxation, perturbation theory with a field and Allen–Feldman sums in our DFT code (98 atoms): 380 s on 16 vCPUs (AMD EPYC)."]}